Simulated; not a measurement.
{"formula": "Pd3Ag5Au2", "space_group": "P-1", "property": "orbital make-up of the electronic states", "method": {"name": "r²SCAN, with Löwdin's projections of the states", "program": "our DFT code", "known_error": "In our tests on 61 crystals, our DFT code and VASP agreed within 0.05 eV on a centre and 1 point on a share nine times in ten, but another choice of orbitals often changes a share by 10 to 60% of itself, and typically moves a centre by 0.1 eV, or by 0.3 for an early metal's d and 0.7 for a metal's p."}, "notes": ["Our DFT code projects the states on free atoms' orbitals, made orthogonal by Löwdin's method, and our own script averages over energy, so counts and shares are approximate.", "A shell's centre is the mean energy of the middle 80% of its filled states, over all its element's atoms, and its marks are the means around their 10% and 90% points. Its count includes its share of the bonds, so a formally empty shell has one too.", "Energies are from the Fermi level, and states are counted down to −12 eV. A shell may have gaps between its marks, so its centre is a mean and needn't be a level. Weight in a distant band can pull a mark far out, and the centre too.", "Densities of states are of both spins, and are converged to about 5%, except beside narrow peaks and in dips. Those at the Fermi level are averaged over about 0.1 eV, so beside a steep edge they take in its tail.", "These states are calculated without spin–orbit coupling, which would split Au 5d."], "caution": "Some of these results are doubtful; see the notes after them.", "structure": {"cell": {"a": 7.556, "b": 7.559, "c": 7.554, "alpha": 106.38, "beta": 115.07, "gamma": 106.94}, "sites": [["Pd", "2i", 0.0214, 0.4474, 0.1725], ["Pd", "2i", 0.2248, 0.049, 0.5751], ["Pd", "2i", 0.4277, 0.6526, 0.977], ["Ag", "2i", 0.0756, 0.3501, 0.5286], ["Ag", "2i", 0.1256, 0.2522, 0.8731], ["Ag", "2i", 0.174, 0.151, 0.2273], ["Ag", "2i", 0.3228, 0.8471, 0.2727], ["Ag", "2i", 0.3729, 0.7473, 0.6214], ["Au", "2i", 0.2744, 0.9479, 0.922], ["Au", "2i", 0.4735, 0.5507, 0.3196]], "relaxed_in": "r²SCAN", "starting_structure": "a calculated one from the Alexandria database"}, "values": {"filled_shells": {"Pd 4d": {"electrons_per_atom": 9.5, "centre_eV": -2.1, "lower_mark_eV": -4.6, "upper_mark_eV": -0.9}, "Ag 4d": {"electrons_per_atom": 9.9, "centre_eV": -4.51, "lower_mark_eV": -5.9, "upper_mark_eV": -2.7}, "Au 5d": {"electrons_per_atom": 9.8, "centre_eV": -4.22, "lower_mark_eV": -5.9, "upper_mark_eV": -2.1}}, "states_at_the_fermi_level_per_eV_per_atom": 0.29, "mean_states_per_eV_per_atom_in_ranges_from_the_fermi_level": {"−1.5 to 0 eV": 0.93, "−0.3 to 0 eV": 0.29, "0 to 0.3 eV": 0.28, "0 to 1.5 eV": 0.27}, "shares_at_the_fermi_level_percent": {"Pd 4d": 34, "Ag 4d": 8, "Au 5d": 6, "the rest": 53}, "states_at_the_fermi_level_per_eV_per_atom_of_its_element": {"Pd 4d": 0.32, "Ag 4d": 0.043, "Au 5d": 0.08}}, "ground_state": {"method": "r²SCAN", "program": "our DFT code", "energy_above_hull_meV_per_atom": 9, "magnetic_order": "none"}, "notes_on_the_results": {"notes": ["Within 1.5 eV of the Fermi level the density of states, per eV and atom and averaged over about 0.1 eV, is highest (1.73) at −1.25 eV. Within 1.5 eV of the Fermi level it is lowest (0.26) at +1.25 eV.", "The rest of the states lies in shells that aren't named, such as most elements' outer s, or in no orbital, as between the atoms. At the Fermi level it is so large that the named shells are a poor description. Most metals' empty p shells aren't projected on, so their neighbours' counts and shares take in part of that weight."]}, "run_times": {"this_property": ["Our DFT code, r²SCAN single point with density of states (20 atoms, 6×6×6 k-mesh, 11×11×11 k-mesh for the density of states): 9.1 min on 16 vCPUs (Intel Xeon)."]}}